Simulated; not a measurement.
{"formula": "AgCoF6", "space_group": "P-1", "property": "magnetic ordering temperature, exchange couplings and magnons", "method": {"name": "r²SCAN+U+rVV10 (U = 2.3 eV on Co) fit to collinear orders' energies, with a classical Monte Carlo", "program": "The DFT code and UppASD 6.0.2", "known_error": "On oxides and fluorides with a U it was mostly too low, and came within a quarter of the measured ordering temperature for 7 of 9 in our first test but only 1 of 11 in a second, where it gave 0.1 to 2 times the measured one, and it was far too high for a ferromagnetic iodide."}, "notes": ["The couplings are from the energies of collinear orders, with the relaxed crystal held. 38 runs were made, in cells of up to 32 atoms. The k-meshes have 48 to 108 points.", "The Curie–Weiss temperature is much rougher than an ordering temperature, and can have the wrong sign where couplings compete.", "A coupling's neighbours are the number of such pairs that an atom of its first site has, on average.", "With the same couplings, quantum spins S would have mean-field and Curie–Weiss temperatures (S + 1)/S times as large as these classical ones.", "With a U the couplings and magnons may still be too strong. Classical spins order too low, which can hide that in the temperature.", "The remaining notes are on the crystal's structure and ground state.", "In our tests on five chlorides and bromides, the gap in r²SCAN with a U was up to 1.5 eV too narrow. We have tested no fluoride, whose gap may be several eV too narrow.", "r²SCAN+U+rVV10 can choose the wrong magnetic order, or give one to a crystal that really has none."], "caution": "Some of these results are doubtful; see the notes after them.", "values": {"neel_temperature_K": 18, "mean_field_temperature_K": 25, "curie_weiss_temperature_K": 0.51, "model_keeps_the_order": true, "magnon_bandwidth_meV": 5.5, "fastest_magnon_speed_km_per_s": 1.9, "mean_spins_with_what_they_induce_μB": {"Co": 4.0}, "chief_couplings": [{"pair": "Co–Co", "distance_Å": 4.85, "neighbours": 2, "spins": "opposed", "J_meV": -0.32}, {"pair": "Co–Co", "distance_Å": 4.9, "neighbours": 2, "spins": "opposed", "J_meV": -0.5}, {"pair": "Co–Co", "distance_Å": 5.14, "neighbours": 2, "spins": "parallel", "J_meV": -0.15}, {"pair": "Co–Co", "distance_Å": 5.34, "neighbours": 2, "spins": "opposed", "J_meV": -0.31}, {"pair": "Co–Co", "distance_Å": 5.49, "neighbours": 2, "spins": "parallel", "J_meV": -0.18}, {"pair": "Co–Co", "distance_Å": 5.78, "neighbours": 2, "spins": "opposed", "J_meV": -0.38}, {"pair": "Co–Co", "distance_Å": 7.16, "neighbours": 2, "spins": "parallel", "J_meV": 0.71}, {"pair": "Co–Co", "distance_Å": 7.27, "neighbours": 2, "spins": "parallel", "J_meV": 1.42}, {"pair": "Co–Co", "distance_Å": 7.87, "neighbours": 2, "spins": "parallel", "J_meV": -0.15}, {"pair": "Co–Co", "distance_Å": 8.6, "neighbours": 2, "spins": "opposed", "J_meV": -0.06}]}, "structure": {"cell": {"a": 4.846, "b": 4.898, "c": 5.343, "alpha": 64.71, "beta": 89.09, "gamma": 63.6}, "sites": [["Ag", "1a", 0, 0, 0], ["Co", "1f", 0.5, 0, 0.5], ["F", "2i", 0.1056, 0.1456, 0.2536], ["F", "2i", 0.2424, 0.1749, 0.7477], ["F", "2i", 0.456, 0.4161, 0.2861]], "relaxed_in": "r²SCAN+U+rVV10 (U = 2.3 eV on Co)", "starting_structure": "a calculated one, made by putting other elements into a structure from the Materials Project or the Crystallography Open Database and relaxing it with the learned potential PET-OMat"}, "ground_state": {"method": "r²SCAN+U+rVV10", "program": "dft", "energy_above_hull_meV_per_atom": 14, "magnetic_order": "antiferromagnetic"}, "notes_on_the_results": {"notes": ["They are fitted to E = −Σ J e·e over pairs of unit vectors, so a positive J favours parallel spins. There are 16 couplings, out to 8.9 Å, which take in those of longer bonds. Of the couplings, 6 are too small to tell from none, and taken as none. The fit misses the energies by 0.03 meV per spin, where those energies span 5.5 meV per spin.", "All of one atom's couplings add up to: Co +6.44 meV. In such a sum each counts as positive where it favours this order. In the model, parallel spins lie 3.2 meV per spin above this order, with the structure held.", "In the model this order is stable against every small turn, so no spiral, canting or other order lies lower.", "In one direction its order has next to no stiffness, since its layers or chains are hardly coupled or since couplings cancel, and a lone layer or chain of such spins never quite orders. So the Monte Carlo's figure is only an estimate: the temperature at which the order spreads across the finite sample that was simulated, or across one of its layers. Whether and where the real crystal orders would depend on its anisotropy and on quantum fluctuations, which are left out.", "The magnons are from linear spin-wave theory without anisotropy. The long waves' speed in the slowest direction couldn't be settled."]}, "run_times": {"this_property": ["r²SCAN+U+rVV10 single point, 38 runs (spin-polarised): from 11 s (16 atoms, 90 k-points) to 39 s (32 atoms, 60 k-points) on 16 vCPUs (AMD EPYC), summing to 16 min.", "UppASD, classical Heisenberg Monte Carlo temperature scan with the model's ground state and spin waves (2 spins and 20 couplings per cell, supercells of some thousands of spins): 21 s on 16 vCPUs (Intel Xeon).", "Together these used 4.3 vCPU-hours."]}}